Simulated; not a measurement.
{"formula": "ScF3", "space_group": "Pm-3m", "property": "large polarons", "method": {"name": "r²SCAN, by Fröhlich's model and Feynman's solution of it, from the band masses, the Born charges and the vibrations at Γ", "program": "dft", "known_error": "In our tests on six simple semiconductors and halides, the electrons' coupling lay within 20% of the value that follows from measurements in five (listed by Devreese, arXiv:cond-mat/0004497) and was half of it in CuCl (whose measured phonon we took from memory), and holes, edges of d or f bands and compounds of Pb, Bi or Po weren't tested."}, "notes": ["Masses are in electron masses, at the polar phonons' energy from each band edge, and α is the Fröhlich coupling. The model leaves out short-range forces, which can trap a carrier whatever its α.", "The remaining notes are on the crystal's structure and ground state.", "The gap of a halide in r²SCAN is typically 25 to 35% too narrow, by our tests."], "caution": "Some of these results are doubtful; see the notes after them.", "structure": {"cell": {"a": 4.03}, "sites": [["Sc", "1a", 0, 0, 0], ["F", "3d", 0.5, 0, 0]], "relaxed_in": "r²SCAN", "starting_structure": "a measured one from the Crystallography Open Database"}, "values": {"electron_frohlich_coupling": 7.23, "electron_polaron_binding_meV": null, "electron_polaron_mass_m_e": null, "hole_frohlich_coupling": 10.9, "hole_polaron_binding_meV": null, "hole_polaron_mass_m_e": null, "mean_longitudinal_polar_phonon_meV": 67}, "ground_state": {"method": "r²SCAN", "program": "dft", "energy_above_hull_meV_per_atom": 0, "magnetic_order": "none"}, "notes_on_the_results": {"notes": ["ε∞ is 2.12 and ε₀ is 7.41, and 1/ε∞ − 1/ε₀, as a mean over directions, is 0.336. The longitudinal polar modes that screen most lie between 32 and 83 meV.", "Electrons, at Γ: the conductivity mass is 1.7, and α uses ⟨√m⟩² = 2.2, over 3 bands. Summed over the polar modes, α is 7.23, and with a mean phonon of 67 meV the length √(ħ/2mω) is 5.1 Å. The polaron is bound by 566 meV, and its mass is 62. With the band's anisotropy, the coupling is taken to add to the polaron's mass as α = 8.16 would in a round band. The bands' mixing, which is left out, would make the polaron heavier. By direction and band, the masses run from about 1.1 to 18 or more, so one mass stands for them only roughly. The polaron's binding and mass count as no value, since so strongly coupled a carrier may well trap itself and hop, which a large polaron's model doesn't describe.", "Holes, at R: the conductivity mass is 3.9, and α uses ⟨√m⟩² = 5.0, over 3 bands. Summed over the polar modes, α is 10.90, and with a mean phonon of 67 meV the length √(ħ/2mω) is 3.4 Å. The polaron is bound by 1040 meV, and its mass is 1200. With the band's anisotropy, the coupling is taken to add to the polaron's mass as α = 12.11 would in a round band. The bands' mixing, which is left out, would make the polaron heavier. By direction and band, the masses run from about 2.3 to 63 or more, so one mass stands for them only roughly. The polaron's binding and mass count as no value, since so strongly coupled a carrier may well trap itself and hop, which a large polaron's model doesn't describe."]}, "run_times": {"this_property": ["r²SCAN DFPT Γ-point phonons, permittivity and Born charges with their ground state (4 atoms, 128 k-points, 128-point k-mesh for the density and further k-points of its own for the field's response): 10 s on 4 vCPUs (AMD EPYC).", "r²SCAN single point with band energies, 2 runs (4 atoms, 128 k-points, bands at 49 k-points): 3 s each on 4 vCPUs (AMD EPYC).", "Together these used 64 vCPU-seconds."]}}